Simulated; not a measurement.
{"formula": "Na3TlNp2Te6", "space_group": "C2/m", "property": "relaxed structure and formation energy", "method": {"name": "r²SCAN+rVV10", "program": "dft", "known_error": "On compounds of Pa to Cm in our tests, with or without rVV10, it missed over 50 measured formation enthalpies by 0.07 to 0.08 eV per atom and 147 volumes by 2.2% on average."}, "notes": ["A learned potential took the relaxation's first steps, and DFT finished it. No distortion of lower symmetry was looked for, except any that an order of spins or orbitals brings, so the crystal may be unstable against one.", "The values with spin–orbit coupling rest on a further run, with no atom moved and the spins started along c. All the others leave it out. With Pa to Cm we haven't tested the coupling's effect on the formation energy against measurement, and it can differ much between functionals and between programs.", "The hull is built from a list of measured and predicted phases of these elements, in the same method. Most of those were relaxed by a learned potential and then loosely by DFT, which in a few left the potential's cell as it was.", "In our tests the cohesive energies of Th to Cm missed by up to 1 eV per atom.", "Without spin–orbit coupling, which lowers free atoms of Tl, Pb, Bi and Po, the cohesive energy is too high.", "The states at the Fermi level are averaged over about 0.1 eV.", "A label such as Na1 counts that element's sites, in the structure's order.", "The formation energy is relative to bcc Na, hcp Tl, α-Np and trigonal Te.", "Our list of phases has no other structure of this formula, so none was compared.", "A partly filled 5f shell has several states in r²SCAN, and a calculation can end in one that is up to 0.1 eV per atom above the lowest, with another gap and another ranking of the magnetic orders. In our tests, r²SCAN's volumes for metals with moments on uranium, plutonium or americium ran from 6% too small to 15% too large.", "The moments on neptunium are the spins alone, without the orbital moment, which opposes the spin and is usually as large or larger. The real moments on neptunium, and their order, may be quite different, and in many such metals they vanish.", "Neptunium has no stable isotope, so this crystal is radioactive.", "DFT can miss strong correlation in the 5f bands of neptunium, so the real states at the Fermi level may be quite different.", "Its band edges weren't searched for again with spin–orbit coupling, so its gap with that may be too wide. Its two gaps alone don't show whether spin–orbit coupling has inverted the bands.", "r²SCAN+rVV10 can give a metal moments that are too large, or that the real one lacks, and can choose the wrong order."], "caution": "Some of these results are doubtful; see the notes after them.", "structure": {"cell": {"a": 7.823, "b": 13.564, "c": 7.842, "beta": 109.66}, "sites": [["Na", "2a", 0, 0, 0], ["Na", "4g", 0, 0.3429, 0], ["Tl", "2d", 0, 0.5, 0.5], ["Np", "4h", 0, 0.1676, 0.5], ["Te", "4i", 0.2244, 0, 0.74], ["Te", "8j", 0.2408, 0.1779, 0.2597]], "relaxed_in": "r²SCAN+rVV10", "before_relaxation": {"source": "a calculated one from the Alexandria database", "space_group": "C2/m", "cell": {"a": 7.952, "b": 13.794, "c": 7.833, "beta": 110.24}, "sites": [["Na", "2a", 0, 0, 0], ["Na", "4g", 0, 0.3452, 0], ["Tl", "2d", 0, 0.5, 0.5], ["Np", "4h", 0, 0.1677, 0.5], ["Te", "4i", 0.2168, 0, 0.7347], ["Te", "8j", 0.2385, 0.1818, 0.2656]]}}, "values": {"formation_energy_eV_per_atom": -1.052, "energy_above_hull_meV_per_atom": 30, "cohesive_energy_eV_per_atom": 3.6, "band_gap_eV": 0.0, "states_at_fermi_level_per_eV_per_atom": 0.29, "unenhanced_sommerfeld_coefficient_mJ_per_K2_per_mol_of_atoms": 0.69, "density_g_per_cm3": 6.41, "volume_Å3_per_atom": 32.65, "magnetic_order": "antiferromagnetic", "kind_of_order_is_decided_in_this_method": false, "net_moment_μB_per_formula_unit": 0.0, "formation_energy_with_spin_orbit_eV_per_atom": -1.028, "band_gap_with_spin_orbit_eV": 0.13, "dimensions_of_bonding": 3, "is_polar": false, "nearest_neighbours_Å": {"Np–Te": 3.08, "Na–Te": 3.11, "Tl–Te": 3.3}, "neighbours": {"Na1": "6 Te (2 at 3.11 and 4 at 3.31 Å) [NaTe₆ octahedron, angles 86 to 94°]", "Na2": "6 Te (2 at 3.18, 2 at 3.22 and 2 at 3.33 Å) [NaTe₆ octahedron, angles 84 to 97°]", "Tl": "6 Te at 3.30 Å [TlTe₆ octahedron, angles 86 to 94°]", "Np": "6 Te (4 at 3.08 and 2 at 3.09 Å) [NpTe₆ octahedron, angles 85 to 94°]", "Te1": "2 Np at 3.09 Å, 3 Na (1 at 3.11 and 2 at 3.22 Å) and 1 Tl at 3.30 Å", "Te2": "2 Np at 3.08 Å, 3 Na (1 at 3.18, 1 at 3.31 and 1 at 3.33 Å) and 1 Tl at 3.30 Å"}, "lowest_mixture_of_other_formulas": [{"formula": "NaNpTe2", "space_group": "R-3m", "share_of_atoms": 0.467, "formation_energy_eV_per_atom": -1.338, "structure_is_from": "Alexandria"}, {"formula": "Na2Te", "space_group": "Fm-3m", "share_of_atoms": 0.2, "formation_energy_eV_per_atom": -1.104, "structure_is_from": "the Materials Project"}, {"formula": "NpTe3", "space_group": "Cmcm", "share_of_atoms": 0.2, "formation_energy_eV_per_atom": -0.961, "structure_is_from": "the Materials Project"}, {"formula": "Tl5Te3", "space_group": "I4/mcm", "share_of_atoms": 0.133, "formation_energy_eV_per_atom": -0.338, "structure_is_from": "the Materials Project"}], "energy_above_that_mixture_meV_per_atom": 30}, "notes_on_the_results": {"notes": ["Through its 6 Te, each Na shares edges with 6 Na, 2 Tl and 4 Np, and corners with 2 Tl and 4 Np. Through its 6 Te, Tl shares edges with 6 Na and 6 Np, and corners with 6 Na. Through its 6 Te, Np shares edges with 6 Na, 3 Tl and 3 Np, and corners with 6 Na.", "The magnetic order is undecided, since the lowest states are too close to rank with confidence."]}, "run_times": {"relaxation_and_ground_state": ["The learned potential PET-OMat, first guess at the structure, which DFT may not use (12 atoms): 7 s on 4 vCPUs (Intel Xeon).", "r²SCAN+rVV10 single point (12 atoms, 3×3×3 k-mesh, spin-polarised): 79 s on 4 vCPUs (Intel Xeon).", "r²SCAN+rVV10 single point, 14 runs (spin-polarised, light settings): from 35 s (12 atoms, 96 k-points) to 4.5 min (24 atoms, 48 k-points) on 16 vCPUs, summing to 23 min.", "r²SCAN+rVV10 relaxation, 4 runs (spin-polarised): from 4.8 min (12 atoms, 252 k-points, 4 steps) to 24 min (24 atoms, 135 k-points, 4 steps) on 16 vCPUs (Intel Xeon), summing to 42 min.", "r²SCAN+rVV10 single point with band energies (24 atoms, 135 k-points, bands at 119 k-points, spin-polarised): 25 min on 16 vCPUs (Intel Xeon).", "r²SCAN+rVV10 single point with density of states (24 atoms, 30 k-points, 240-point k-mesh for the density of states, spin-polarised): 4.2 min on 16 vCPUs (Intel Xeon).", "r²SCAN+rVV10+SOC single point with density of states (24 atoms, 30 k-points, 240-point k-mesh for the density of states): 23 min on 16 vCPUs (AMD EPYC).", "r²SCAN+rVV10+SOC single point with band energies (24 atoms, 30 k-points, bands at 12 k-points): 15 min on 16 vCPUs (AMD EPYC).", "Together these used 35 vCPU-hours."]}}